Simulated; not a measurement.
{"material": "amorphous In₇₄Sn₂₆ oxide", "nominal_atomic_percent": {"In": 28.14, "O": 61.98, "Sn": 9.89}, "how_its_cells_were_made": "The learned potential PET-MAD-S 1.6 cooled 6 melts of about 100 atoms (starting temperature 3600 to 4100 K) at 79 to 260 K/ps, with its pressure corrected to DFT's, to 45% of their starting temperature, and then to 300 K in a few ps. VASP, in r²SCAN+rVV10 without spin, then relaxed each glass's atoms and volume at 0 K. Springs kept the hot anions from pairing. So fast a quench leaves more disorder than a real glass has, and the composition may really crystallise or unmix.", "cell": "Number 6 of 6. One cell's values scatter about the glass's.", "atoms_in_the_cell": {"In": 28, "O": 62, "Sn": 10}, "structure": {"method": "A learned potential's quench, last relaxed in r²SCAN+rVV10 by our DFT code.", "cubic_cell_side_angstrom": 10.912, "positions_angstrom": {"In": [[9.17, 5.21, 6.82], [9.23, 9.05, 5.92], [4.12, 3.77, 2.66], [5.14, 9.23, 0.11], [9.14, 6.29, 3.65], [0.58, 0.92, 2.87], [1.12, 7.39, 4.88], [8.31, 9.6, 9.37], [3.29, 0.63, 1.26], [7.45, 1.0, 0.4], [3.9, 4.79, 6.07], [0.91, 4.18, 4.57], [1.49, 8.98, 10.4], [5.51, 6.54, 2.83], [3.1, 1.53, 5.42], [3.63, 1.01, 8.76], [3.5, 9.52, 3.87], [6.68, 6.72, 8.28], [6.7, 2.91, 5.73], [9.31, 3.59, 9.34], [7.23, 6.02, 0.37], [1.22, 6.41, 8.06], [4.07, 8.45, 7.39], [1.25, 2.9, 7.65], [10.14, 6.77, 0.16], [2.15, 3.75, 10.74], [9.69, 1.45, 6.36], [6.42, 0.02, 3.36]], "O": [[0.13, 8.05, 6.65], [6.28, 1.68, 7.34], [5.72, 3.7, 4.07], [7.1, 6.37, 4.15], [10.32, 5.6, 5.26], [2.96, 2.6, 1.43], [4.89, 7.76, 9.28], [0.46, 2.98, 2.85], [2.49, 0.5, 3.61], [8.3, 10.46, 7.43], [7.95, 4.97, 8.43], [2.16, 0.63, 7.12], [8.65, 2.36, 1.5], [5.5, 7.25, 0.86], [8.89, 4.36, 3.06], [10.89, 4.62, 8.12], [4.6, 10.14, 2.06], [7.31, 9.68, 5.04], [2.01, 5.77, 6.14], [6.28, 4.72, 1.77], [8.65, 3.21, 6.37], [5.18, 8.29, 3.99], [0.77, 5.91, 3.34], [2.69, 5.28, 9.21], [10.66, 10.6, 5.96], [0.72, 5.28, 0.86], [3.29, 2.96, 7.08], [3.39, 10.37, 10.4], [3.44, 5.09, 0.92], [2.06, 8.19, 3.14], [10.84, 2.91, 10.8], [6.52, 10.44, 10.09], [7.56, 1.67, 4.25], [0.5, 10.25, 9.02], [10.84, 8.6, 1.01], [7.96, 7.58, 9.8], [2.77, 7.59, 0.41], [4.57, 10.47, 7.7], [5.78, 5.26, 9.76], [3.66, 5.8, 3.34], [9.82, 10.85, 3.19], [1.14, 0.33, 0.87], [7.53, 9.98, 1.83], [1.89, 2.02, 9.51], [6.02, 1.67, 1.9], [0.16, 7.45, 9.47], [9.04, 4.94, 0.14], [4.97, 0.28, 5.03], [2.99, 3.47, 4.48], [7.55, 2.58, 9.83], [8.65, 7.18, 1.72], [4.96, 6.68, 6.47], [2.61, 8.96, 5.75], [6.23, 8.7, 7.21], [9.82, 8.23, 4.02], [9.28, 0.06, 10.61], [4.58, 2.52, 9.79], [2.26, 8.38, 8.34], [5.75, 4.29, 7.04], [0.58, 2.48, 5.71], [8.14, 7.15, 6.56], [10.29, 1.9, 8.38]], "Sn": [[0.12, 0.98, 10.11], [7.24, 3.13, 2.74], [6.46, 7.74, 5.43], [6.04, 3.36, 8.8], [1.22, 9.77, 7.14], [4.06, 6.27, 10.33], [10.12, 3.8, 1.55], [2.17, 6.46, 2.02], [6.3, 10.7, 6.72], [9.36, 9.21, 2.22]]}}, "density": {"method": "The volume that VASP's r²SCAN+rVV10 gave after the learned potential's quench.", "known_error": "It was 4% from the measured density (root mean square) in 45 oxide glasses and dense films.", "g_per_cm3": 6.89}, "thermal_conductivity": {"method": "Calculated by the harmonic theory of Allen and Feldman, in r²SCAN+rVV10 without spin, by our plane-wave PAW DFT code. That relaxed the cell's atoms again at its volume, to 0.003 eV/Å, and found its force constants by perturbation theory, at 500 eV and Γ. They were interpolated to 4×4×4 wavevectors, with the long-ranged forces of the Born charges. A mode's diffusivity sums its couplings to the others by the heat flux, and we gave that sum's delta function a Gaussian's standard deviation of 1 meV, which is four spacings of the lower half of the modes. The modes have Bose–Einstein statistics, and the structure is frozen at every temperature. Anharmonicity, the long free paths of sound waves, any electrons' heat and a film's interfaces are left out.", "known_error": "It usually reads low, and it failed its check on films. For about 55 bulk oxide glasses at room temperature, it gave a median 0.8 of the measured value, and 0.65 to 1.1 for eight in ten. About a quarter of those were measured as diffusivities, which we multiplied by our own heat capacities. For 19 oxide and nitride films the median was 0.8 too, but that range was 0.5 to 1.6, and it predicted the changes between one laboratory's films no better than assuming none. In–Zn and In–Ga–Zn oxides read 0.45 to 0.75, and no oxide of Hf or Zr could be checked. Other temperatures are nearly unchecked, and the cold values can be much lower still, as Si₃N₄'s was at 100 K.", "at_300_k_w_per_m_k": 0.78, "along_x_y_and_z_at_300_k_w_per_m_k": [0.756, 0.792, 0.792], "by_temperature_w_per_m_k": {"100 K": 0.43, "150 K": 0.569, "200 K": 0.666, "250 K": 0.733, "300 K": 0.78, "400 K": 0.835, "500 K": 0.865, "600 K": 0.883}}, "dielectric_response": {"method": "Perturbation theory in r²SCAN+rVV10 by our DFT code, on a shifted 2×2×2 mesh, with the ions' part from the harmonic modes at Γ. One soft mode can dominate that part in a cell.", "known_error": "These weren't themselves checked against measurements. In 356 oxide cells both constants were a median 2% above those of a method in VASP, whose static constant erred by about 25% against measured oxides. That one was 1.6 to 1.8 times too high for five of nine films with much La or Zr, and only 0.4 to 0.6 of the four highest measured constants, those of Nb₂O₅, SrTa₂O₆, LaLuO₃ and a bismuth borate.", "electronic_dielectric_constant": 4.54, "static_dielectric_constant": 16.8, "mean_born_charges_e": {"In": 3.32, "O": -2.15, "Sn": 4.03}}, "notes_on_the_results": {"remarks": ["1 of the 6 melts showed Bragg peaks at first, and ended amorphous only when cooled again, faster."]}, "run_times": ["r²SCAN+rVV10 relaxation, perturbation theory with a field and Allen–Feldman sums in our DFT code (100 atoms): 790 s on 16 vCPUs (AMD EPYC)."]}